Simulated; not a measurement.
{"formula": "BaCu2Sb2", "space_group": "I4/mmm", "property": "orbital make-up of the electronic states", "method": {"name": "r²SCAN, with Löwdin's projections of the states", "program": "our DFT code", "known_error": "In our tests on 61 crystals, our DFT code and VASP agreed within 0.05 eV on a centre and 1 point on a share nine times in ten, but another choice of orbitals often changes a share by 10 to 60% of itself, and typically moves a centre by 0.1 eV, or by 0.3 for an early metal's d and 0.7 for a metal's p."}, "notes": ["Our DFT code projects the states on free atoms' orbitals, made orthogonal by Löwdin's method, and our own script averages over energy, so counts and shares are approximate.", "A shell's centre is the mean energy of the middle 80% of its filled states, over all its element's atoms, and its marks are the means around their 10% and 90% points. Its count includes its share of the bonds, so a formally empty shell has one too.", "Energies are from the Fermi level, and states are counted down to −12 eV, or −17 for Ba 5p, Sb 5s and Sb 5p. A shell may have gaps between its marks, so its centre is a mean and needn't be a level. Weight in a distant band can pull a mark far out, and the centre too.", "Densities of states are of both spins, and are converged to about 5%, except beside narrow peaks and in dips. Those at the Fermi level are averaged over about 0.1 eV, so beside a steep edge they take in its tail.", "The rest of the states lies in shells that aren't named, such as most elements' outer s, or in no orbital, as between the atoms. Most metals' empty p shells aren't projected on, so their neighbours' counts and shares take in part of that weight.", "The empty d shell of Ba is projected on for the shares, and not for the counts.", "The d shell of Ba is wide enough to take in part of the neighbours' states, so its weight at the Fermi level can be too high.", "These states are calculated without spin–orbit coupling, which would split Ba 5p and Sb 5p."], "caution": "The crystal's structure or ground state is in some doubt; see the notes after the results.", "values": {"filled_shells": {"Ba 5p": {"electrons_per_atom": 6.0, "centre_eV": -13.71, "lower_mark_eV": -13.9, "upper_mark_eV": -12.9}, "Cu 3d": {"electrons_per_atom": 9.8, "centre_eV": -3.01, "lower_mark_eV": -3.8, "upper_mark_eV": -2.0}, "Sb 5s": {"electrons_per_atom": 1.7, "centre_eV": -9.56, "lower_mark_eV": -11.1, "upper_mark_eV": -4.6}, "Sb 5p": {"electrons_per_atom": 4.1, "centre_eV": -3.04, "lower_mark_eV": -5.7, "upper_mark_eV": -0.7}}, "states_at_the_fermi_level_per_eV_per_atom": 0.23, "mean_states_per_eV_per_atom_in_ranges_from_the_fermi_level": {"−1.5 to 0 eV": 0.46, "−0.3 to 0 eV": 0.32, "0 to 0.3 eV": 0.2, "0 to 1.5 eV": 0.23}, "shares_at_the_fermi_level_percent": {"Sb 5p": 58, "Cu 3d": 18, "Ba 5d": 12, "Sb 5s": 4, "the rest": 7}, "states_at_the_fermi_level_per_eV_per_atom_of_its_element": {"Ba 5d": 0.14, "Cu 3d": 0.11, "Sb 5s": 0.023, "Sb 5p": 0.34}}, "structure": {"cell": {"a": 4.67, "c": 32.666}, "sites": [["Ba", "2a", 0, 0, 0], ["Ba", "4e", 0, 0, 0.3349], ["Cu", "4e", 0, 0, 0.2074], ["Cu", "8g", 0, 0.5, 0.0843], ["Sb", "4d", 0, 0.5, 0.25], ["Sb", "4e", 0, 0, 0.1259], ["Sb", "4e", 0, 0, 0.4549]], "relaxed_in": "r²SCAN", "starting_structure": "a calculated one from the Materials Cloud three-dimensional crystals database, as copied in the data set Massive Atomic Diversity"}, "ground_state": {"method": "r²SCAN", "program": "our DFT code", "energy_above_hull_meV_per_atom": 9, "magnetic_order": "none"}, "notes_on_the_results": {"notes": ["Within 1.5 eV of the Fermi level the density of states, per eV and atom and averaged over about 0.1 eV, is highest (0.73) at the lower end of that range. Within 1.5 eV of the Fermi level it is lowest (0.18) at +0.25 eV.", "The remaining notes are on the crystal's structure and ground state.", "The crystal lies 9 meV per atom above another structure of this formula, one built by analogy with a form of BaNi₂As₂, in space group C2/m.", "Another structure of this formula, one from the Materials Project in space group P4/nmm, lies 6 meV per atom below the crystal."]}, "run_times": {"this_property": ["Our DFT code, r²SCAN single point with density of states, 2 runs (15 atoms, 8×8×8 k-mesh, 14×14×14 k-mesh for the density of states): 85 to 87 s each on 16 vCPUs (AMD EPYC).", "Of these, the runs added for the analysis of the shells (methods run: r²SCAN) used 23 vCPU-minutes.", "Of these, the runs added for the analysis of the Fermi level (methods run: r²SCAN) used 23 vCPU-minutes.", "A calculation may also rest on runs that weren't added for it."]}}